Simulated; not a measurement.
{"film": "hydrogenated amorphous silicon carbonitride (SiCN:H) with 21% H", "gas": "Kr", "method": "Plane-wave PAW DFT in VASP 6.6.1, at Γ, in fixed periodic cells with one neutral molecule or atom of the gas. The learned potential PET-MAD-S 1.6, with D3, proposed the sites and paths, and chose the optimiser's steps. Any structure here was then relaxed on r²SCAN+rVV10's own forces, with a cutoff of 400 eV and VASP's standard PAW datasets for most non-metals. Those settings also gave the vibrations, and leave multiple bonds such as N₂'s about 1% too long. Energies are single points at those structures, with more accurate datasets and a cutoff of 600 eV, in r²SCAN+rVV10, rev-vdW-DF2, PBE0-D3(BJ) and r²SCAN. The last lacks long-range dispersion, and any of them may prefer another site or path than the first's. Spin is assumed to be absent. Energies have no zero-point or thermal term, unless they say so.", "cells": "The film is modelled by 5 periodic cells, with no surface, which were chosen from 12 for a low energy and a wide gap. Each was built from chosen groups, with no dangling bond, by Wooten, Winer and Weaire's bond switching on our own rough springs, at a chosen 2.35 g/cm³, so its chemistry is assumed, and a deposited film has more defects. The learned potential PET-MAD-S 1.6 then relaxed each, with or without a brief anneal, and kept whichever of 60 or more local disturbances lowered it, and r²SCAN+rVV10 relaxed it to zero stress. Relaxing them broke a few bonds in four of the five, so their gaps may be those of defects. This case tried 5 of them, with their atoms relaxed again in VASP.", "check_against_measurements": "This case has no verdict of its own. r²SCAN+rVV10's medians, with zero-point energy, were compared with measurements by marks that were set beforehand. Plain, melt-quenched amorphous SiO₂ passes, against silica glass. For He, Ne, H₂, O₂, Ar and N₂ the barriers to diffusion are off by 0.11 eV (14%) on average, and the permeabilities, at 200 to 1,000 °C, by a factor of 5. With Kr too, the permeabilities' activation energies are off by 0.16 eV (19%). Ar's barriers are too high, and O₂'s and N₂'s too low. SiO₂ of ordinary density that was built by bond switching is too open: its permeabilities are about 30 times too high, and their activation energies just miss their mark of 25%. A looser set of four barriers to diffusion, whose real films may differ from these cells, is off by 44%, and misses its mark of 35%. He's in amorphous ZrSiO₄ is within 1%, and water's is too low by under 10% in SiO₂ and by about a quarter in porous SiCOH, but H₂'s in hydrogenated carbon is six times too high. Against membranes that probably have pores or defects, with no mark, the activation energies of He and H₂ in SiC:H are six to eight times too high, and in the most methylated SiCOH, He's is about 20% too high and CO₂'s a third of the measured one. So a deposited film may pass a gas far more easily than these cells do.", "known_errors": "These are of the barrier to permeation in r²SCAN+rVV10, with percentages of the values' mean size. A case's cells scatter by 0.42 eV (37%) on average, as a standard deviation, so a median of five is itself rough. In cells of 22 films, nearly all of light elements, eight k-points or single points in a second code (our DFT code) each moved it by under 0.01 eV (under 1%) on average. Relaxing at the final settings moved it by 0.02 eV (1%), mostly through one cell that fell by a fifth. In the learned potential, eight copies of the cell with one molecule lowered it by 0.04 eV (3%) on average, and by up to 0.12 eV, in the 20 that converged. A harder search from another seed gave the same value, to 0.03 eV, in 24 of 28 cells, a lower one in two, a higher one in one, and no path in one. ", "film_alone": {"atoms_in_a_cell": {"Si": 46, "N": 32, "C": 26, "H": 28}, "density_g_per_cm3": 2.45, "median_gap_at_Γ_eV": {"r²SCAN+rVV10": 1.91, "rev-vdW-DF2": 1.65, "PBE0-D3(BJ)": 3.42, "r²SCAN": 1.92}}, "definitions": "A cell's path is the lowest that was found on which the gas can go on without end, in any one direction, through the periodic film. A window is a narrow place between two voids, and a top is a maximum of the energy along a path. The barrier to permeation is the highest top's energy minus the free gas's, and is negative where the whole path lies below that. The barrier to diffusion is that top's energy minus the cell's lowest site's, for a gas that has come to equilibrium among the sites. The gas has to stay whole, with no new covalent bond, though it may bind to a metal's ion, and H₂O, NH₃, HF and H₂ to any cation. Nothing here includes pinholes, cracks, grain boundaries, pores wider than a cell or transport after a reaction, any of which can carry far more in a real film. The potential searched the windows, dropping any hop in which the gas reacts, and it alone shows that a path joins up. DFT converged those of its tops that could be the highest, and their rivals, and then relaxed to both sides of the highest. A ring is a loop of the film's bonds at that top. The gas is followed in straight lines from the top to the minima on both sides, and may cross the smallest ring well before or after the top, which counts only if that ring is still whole. A larger ring is also named if one was found around the gas at the top. A top's lowest vibration is taken for the one along the path, and is left out. The gas's vibrations are harmonic, with the film held. One whose force constant is negative or under 0.05 eV/Å² is listed as soft, and is raised to that wherever it's used. The film's strain energy is that of its atoms as they stand, with the gas taken away, minus the relaxed film's. Two of the film's atoms count as bonded up to 0.33 Å beyond their covalent radii's sum, but not a metal to a metal, Si or Ge, nor two cations that only share an edge. A bond is listed as broken or made only if their distance also changes by more than 0.5 Å.", "cells_with_a_value": 5, "median_barrier_to_permeation_eV": {"r²SCAN+rVV10": 3.47, "rev-vdW-DF2": 3.56, "PBE0-D3(BJ)": 3.23, "r²SCAN": 3.79}, "methods_with_dispersion_agree_on_that": {"on_the_sign": true, "spread_eV": 0.33, "as_a_percent_of_r²SCAN+rVV10's": 10}, "median_barrier_to_diffusion_eV": {"r²SCAN+rVV10": 3.13, "rev-vdW-DF2": 3.13, "PBE0-D3(BJ)": 2.96, "r²SCAN": 3.09}, "r²SCAN+rVV10's_medians_with_the_gas's_zero-point_energy_eV": {"permeation": 3.5, "diffusion": 3.13}, "rough_permeability": {"about": "By transition-state theory at each cell's highest top alone: (kT/h) × (q_top/q_gas) × exp(−E/kT) × L²/(3V) ÷ RT. E is the barrier to permeation with no zero-point energy, L the path's repeat and V the cell's volume. q_top is the partition function of the gas's vibrations there, less the lowest, and q_gas the free ideal gas's in a unit volume, both from the bottoms of their wells. Every method takes r²SCAN+rVV10's vibrations. For a dilute gas, the flux through a film is this times the difference in pressure, divided by the thickness. It leaves out other paths and tops, tunnelling, the film's own motion and any change in the film on heating. It's therefore uncertain by a power of ten at best, and by many where the barrier is high, the film is cold or the cells differ.", "median_log10_of_mol_per_m_s_Pa": {"25 °C": {"r²SCAN+rVV10": -73.6, "rev-vdW-DF2": -75.0, "PBE0-D3(BJ)": -69.4, "r²SCAN": -78.8}, "200 °C": {"r²SCAN+rVV10": -51.7, "rev-vdW-DF2": -52.6, "PBE0-D3(BJ)": -49.1, "r²SCAN": -55.1}, "400 °C": {"r²SCAN+rVV10": -40.7, "rev-vdW-DF2": -41.3, "PBE0-D3(BJ)": -38.8, "r²SCAN": -43.0}}, "r²SCAN+rVV10's_in_each_cell": {"25 °C": [-73.6, -114.4, -60.1, -103.5, -33.6], "200 °C": [-51.7, -77.5, -43.2, -70.7, -26.4], "400 °C": [-40.7, -58.9, -34.7, -54.0, -22.7]}}, "by_cell": {"cell 1": {"search": "The potential tried 71 windows and relaxed 9 hops among 27 sites, in 10,047 force calls. The path repeats after 11.3 Å. DFT was run at 1 of its 4 tops, and at 0 of rival paths.", "highest_top": {"energy_above_the_free_gas_eV": {"r²SCAN+rVV10": 3.47, "rev-vdW-DF2": 3.56, "PBE0-D3(BJ)": 3.23, "r²SCAN": 3.79}, "r²SCAN+rVV10": {"it_is": "a converged saddle", "zero-point_energy_above_the_free_gas's_eV": 0.02, "gas's_wavenumbers_per_cm": [150, 200], "nearest_contacts_Å": "Kr···H 2.17, Kr···H 2.22, Kr···H 2.30, Kr···H 2.35, Kr···H 2.70, Kr···H 2.73", "gas's_Bader_charge": 0.0, "from_its_centre_to_the_untouched_film's_nearest_atom_Å": 1.28, "film's_largest_move_Å": "H 1.37", "film's_strain_energy_eV": 1.78, "film's_bonds_changed": "none", "film's_atoms_within_4_Å_of_that_centre": "H 0.42 0.13 2.12; H -0.33 1.71 -1.38; H -1.97 0.23 1.16; H -0.58 -1.61 -1.62; H 2.67 -0.36 0.19; H -0.66 -2.11 1.60; C -0.46 1.32 -2.38; C 0.23 -2.34 -1.62; C 2.66 -1.42 -0.07; N -2.44 1.07 1.49; Si 1.95 -1.73 -1.85; Si 0.45 1.33 2.89; C 0.01 -2.96 1.44; Si 1.92 -2.65 1.23; H 2.61 1.83 -1.47; Si 1.17 0.98 -3.17; Si 0.13 -3.58 -0.26; Si -2.28 1.00 -2.77; H -0.49 2.28 -2.91; N 2.18 -0.46 -3.00; N 0.31 2.98 2.30; Si -3.20 2.16 0.33; N -3.14 1.96 -1.41"}}, "barrier_to_diffusion_eV": {"r²SCAN+rVV10": 3.13, "rev-vdW-DF2": 3.13, "PBE0-D3(BJ)": 2.96, "r²SCAN": 3.09}, "the_step_across_that_top_in_r²SCAN+rVV10": {"gas's_move_Å": 6.2, "film's_largest_move_Å": 0.5, "smallest_ring_found_that_the_gas_passes_through": "Si₉C₄N₅", "top_above_the_minima_on_its_two_sides,_at_the_relaxations'_settings_eV": [2.1, 3.14]}}, "cell 2": {"search": "The potential tried 72 windows and relaxed 22 hops among 23 sites, in 15,328 force calls. The path repeats after 11.2 Å. DFT was run at 1 of its 5 tops, and at 3 of rival paths.", "highest_top": {"energy_above_the_free_gas_eV": {"r²SCAN+rVV10": 5.88, "rev-vdW-DF2": 5.77, "PBE0-D3(BJ)": 5.5, "r²SCAN": 6.21}, "r²SCAN+rVV10": {"it_is": "a converged saddle", "zero-point_energy_above_the_free_gas's_eV": 0.03, "gas's_wavenumbers_per_cm": [200, 230], "nearest_contacts_Å": "Kr···H 2.02, Kr···Si 2.51, Kr···C 2.61, Kr···N 2.65, Kr···N 2.73, Kr···H 2.81", "gas's_Bader_charge": -0.02, "from_its_centre_to_the_untouched_film's_nearest_atom_Å": 1.18, "film's_largest_move_Å": "H 2.78", "film's_strain_energy_eV": 3.14, "film's_bonds_changed": "none", "film's_atoms_within_4_Å_of_that_centre": "H 1.33 -0.10 1.52; Si -2.37 -0.80 -0.18; C -1.96 -0.56 1.63; N 0.43 0.27 -2.60; N 1.98 1.72 -0.77; H -1.48 -1.53 1.84; C 2.42 -0.06 1.52; Si -0.63 -1.11 -2.68; N -2.12 -0.75 -1.96; Si 2.06 0.66 -2.17; Si 2.46 1.73 0.93; Si 2.95 -1.36 0.22; H -1.34 2.79 1.05; H -1.27 2.79 -1.13; C 0.09 -2.62 -2.03; Si -0.50 1.67 -3.01; C -1.85 2.37 -1.97; Si -1.46 0.09 3.28; H -3.01 -0.74 1.88; N -3.60 0.39 -0.23; C 3.06 -0.87 -1.74; C 1.33 2.64 2.11; N 2.17 -2.95 0.42; C -2.74 -2.57 0.05; Si -0.53 2.98 2.27; Si 1.08 -3.57 -0.80; Si 1.45 3.26 -1.37; H -0.81 -3.26 -2.05; C 0.25 -0.42 3.95; H -3.86 0.75 0.68; Si 2.12 -0.27 3.37"}}, "barrier_to_diffusion_eV": {"r²SCAN+rVV10": 6.03, "rev-vdW-DF2": 6.05, "PBE0-D3(BJ)": 5.66, "r²SCAN": 6.02}, "the_step_across_that_top_in_r²SCAN+rVV10": {"gas's_move_Å": 3.9, "film's_largest_move_Å": 2.7, "smallest_ring_found_that_the_gas_passes_through": "Si₆C₃N₃", "top_above_the_minima_on_its_two_sides,_at_the_relaxations'_settings_eV": [1.95, 2.94]}}, "cell 3": {"search": "The potential tried 71 windows and relaxed 13 hops among 19 sites, in 9,790 force calls. The path repeats after 10.7 Å. DFT was run at 3 of its 4 tops, and at 0 of rival paths.", "highest_top": {"energy_above_the_free_gas_eV": {"r²SCAN+rVV10": 2.68, "rev-vdW-DF2": 2.75, "PBE0-D3(BJ)": 2.39, "r²SCAN": 2.98}, "r²SCAN+rVV10": {"it_is": "a converged saddle", "zero-point_energy_above_the_free_gas's_eV": 0.02, "gas's_wavenumbers_per_cm": [110, 210], "nearest_contacts_Å": "Kr···H 2.20, Kr···H 2.39, Kr···H 2.51, Kr···H 2.67, Kr···N 2.69, Kr···H 2.86", "gas's_Bader_charge": 0.0, "from_its_centre_to_the_untouched_film's_nearest_atom_Å": 1.57, "film's_largest_move_Å": "H 0.63", "film's_strain_energy_eV": 1.13, "film's_bonds_changed": "none", "film's_atoms_within_4_Å_of_that_centre": "H 1.49 -1.43 0.77; H 0.67 1.29 -1.90; H -1.73 -0.35 -1.78; H -1.47 1.88 -1.21; N -1.47 2.23 -0.26; H 1.11 -2.17 -1.51; Si 0.79 -2.68 0.86; Si -0.02 2.95 0.47; N -1.37 -0.92 -2.55; N -0.84 -2.55 1.54; Si -0.89 1.00 2.84; C 0.96 0.88 -2.86; C 0.36 2.27 2.20; H 1.32 1.75 2.31; H 1.78 0.16 -2.71; C 0.48 -3.03 -1.22; N -0.19 -0.48 3.46; H 3.38 -1.12 -0.08; C -2.69 1.05 2.13; Si -1.21 -2.62 -2.19; Si -2.95 2.06 0.62; H -3.13 0.06 1.97; Si -0.48 0.00 -3.73; H 1.71 3.08 -1.46; H -3.72 -1.00 0.52; Si -1.01 -2.00 3.31"}}, "barrier_to_diffusion_eV": {"r²SCAN+rVV10": 3.02, "rev-vdW-DF2": 3.07, "PBE0-D3(BJ)": 2.74, "r²SCAN": 3.02}, "the_step_across_that_top_in_r²SCAN+rVV10": {"gas's_move_Å": 5.7, "film's_largest_move_Å": 1.0, "smallest_ring_found_that_the_gas_passes_through": "Si₈C₄N₄", "top_above_the_minima_on_its_two_sides,_at_the_relaxations'_settings_eV": [0.19, 3.03]}}, "cell 4": {"search": "The potential tried 71 windows and relaxed 28 hops among 30 sites, in 16,308 force calls. The path repeats after 11.1 Å. DFT was run at 1 of its 11 tops, and at 1 of rival paths.", "highest_top": {"energy_above_the_free_gas_eV": {"r²SCAN+rVV10": 5.23, "rev-vdW-DF2": 5.23, "PBE0-D3(BJ)": 4.9, "r²SCAN": 5.51}, "r²SCAN+rVV10": {"it_is": "a converged saddle", "zero-point_energy_above_the_free_gas's_eV": 0.03, "gas's_wavenumbers_per_cm": [180, 260], "nearest_contacts_Å": "Kr···H 2.34, Kr···Si 2.36, Kr···H 2.49, Kr···C 2.50, Kr···N 2.69, Kr···C 2.81", "gas's_Bader_charge": -0.04, "from_its_centre_to_the_untouched_film's_nearest_atom_Å": 0.7, "film's_largest_move_Å": "Si 1.67", "film's_strain_energy_eV": 2.83, "part_of_that_which_stays_once_the_film_is_relaxed_without_the_gas_eV": 1.32, "film's_bonds_changed": {"broken": {"Si–C": 1}}, "film's_atoms_within_4_Å_of_that_centre": "H -1.65 -1.41 -0.87; Si 0.11 0.75 2.23; H 2.46 -0.14 -0.31; C 0.66 -0.80 -2.27; N -1.40 -0.23 2.29; C 0.64 2.38 1.36; H 1.25 -0.08 2.70; C -2.26 -1.96 -0.15; Si 2.41 -0.70 -1.70; Si -1.87 -1.82 1.65; Si 0.99 0.84 -2.83; N 0.76 2.39 -1.94; Si 1.58 2.82 -0.40; N -3.46 0.70 -0.77; Si -0.17 -2.12 -3.02; H 1.35 2.83 2.07; Si -0.89 3.47 1.51; H -1.49 3.63 0.15; H 3.68 1.42 0.00; N 2.67 0.59 -2.91; H 2.99 -1.92 1.81"}}, "barrier_to_diffusion_eV": {"r²SCAN+rVV10": 5.49, "rev-vdW-DF2": 5.48, "PBE0-D3(BJ)": 5.2, "r²SCAN": 5.46}, "the_step_across_that_top_in_r²SCAN+rVV10": {"gas's_move_Å": 4.7, "film's_largest_move_Å": 1.3, "smallest_ring_found_that_the_gas_passes_through": "Si₆C₃N₃", "top_above_the_minima_on_its_two_sides,_at_the_relaxations'_settings_eV": [2.61, 2.93]}}, "cell 5": {"search": "The potential tried 71 windows and relaxed 12 hops among 22 sites, in 8,727 force calls. The path repeats after 11.3 Å. DFT was run at 1 of its 5 tops, and at 0 of rival paths.", "highest_top": {"energy_above_the_free_gas_eV": {"r²SCAN+rVV10": 1.13, "rev-vdW-DF2": 1.19, "PBE0-D3(BJ)": 1.01, "r²SCAN": 1.44}, "r²SCAN+rVV10": {"it_is": "a converged saddle", "zero-point_energy_above_the_free_gas's_eV": 0.01, "gas's_wavenumbers_per_cm": [60, 170], "nearest_contacts_Å": "Kr···H 2.34, Kr···H 2.67, Kr···N 2.78, Kr···H 2.83, Kr···H 2.89, Kr···C 3.01", "gas's_Bader_charge": 0.0, "from_its_centre_to_the_untouched_film's_nearest_atom_Å": 1.73, "film's_largest_move_Å": "H 0.84", "film's_strain_energy_eV": 0.68, "film's_bonds_changed": "none", "film's_atoms_within_4_Å_of_that_centre": "H 0.44 -0.25 2.29; H -1.71 0.47 -1.99; N -0.94 0.95 -2.44; H 1.92 1.93 0.75; H -1.58 -2.00 1.35; C 0.89 -1.17 2.63; N 1.51 -2.89 0.05; Si -0.58 2.56 -2.04; Si 2.11 -2.08 1.52; C -1.50 -2.94 0.78; H 1.32 0.22 -3.12; N -2.79 -1.30 -1.67; H 3.29 -1.22 1.00; C 0.10 3.63 -0.59; Si -0.05 0.23 -3.68; H -3.54 0.97 -0.62; Si 0.13 -3.78 0.59; Si 1.80 3.37 0.42; H 1.56 -0.85 3.46; Si -2.48 -2.89 -0.84"}}, "barrier_to_diffusion_eV": {"r²SCAN+rVV10": 1.4, "rev-vdW-DF2": 1.42, "PBE0-D3(BJ)": 1.32, "r²SCAN": 1.4}, "the_step_across_that_top_in_r²SCAN+rVV10": {"gas's_move_Å": 4.8, "film's_largest_move_Å": 0.4, "smallest_ring_found_that_the_gas_passes_through": "Si₁₀C₇N₃", "top_above_the_minima_on_its_two_sides,_at_the_relaxations'_settings_eV": [1.05, 0.9]}}}, "notes_on_the_results": {"doubts": ["At cell 4's lowest site, the film has settled 0.03 eV below its first form, even with the gas taken out, so that energy counts from the settled film.", "At cell 5's lowest site, the film has settled 0.32 eV below its first form, even with the gas taken out, so that energy counts from the settled film."]}, "run_times": ["r²SCAN+rVV10 relaxation and vibrations of the free gas, in VASP (1 atoms): 47 s on 16 vCPUs (AMD EPYC).", "single points in r²SCAN+rVV10, then rev-vdW-DF2, then r²SCAN, then PBE0-D3(BJ), in VASP, 18 runs (1 to 133 atoms): 177 to 1,711 s each on 16 vCPUs (AMD EPYC, Intel Xeon).", "r²SCAN+rVV10 relaxation of the film alone, in VASP, 14 runs (132 atoms): 178 to 1,130 s each on 16 vCPUs (AMD EPYC, Intel Xeon).", "the search for sites and paths with the learned potential PET-MAD-S 1.6, 5 runs (133 atoms): 1,243 to 3,475 s each on 16 vCPUs (AMD EPYC, Intel Xeon).", "r²SCAN+rVV10 relaxation of the gas at a site, in VASP, 11 runs (133 atoms): 161 to 1,052 s each on 16 vCPUs (AMD EPYC, Intel Xeon).", "r²SCAN+rVV10 search for the saddle at a top, in VASP, 11 runs (133 atoms): 324 to 877 s each on 16 vCPUs (AMD EPYC, Intel Xeon).", "r²SCAN+rVV10 relaxations from both sides of the highest top, in VASP, 5 runs (133 atoms): 1,254 to 2,430 s each on 16 vCPUs (AMD EPYC, Intel Xeon).", "single points in r²SCAN+rVV10, in VASP, 10 runs (132 atoms): 214 to 445 s each on 16 vCPUs (AMD EPYC, Intel Xeon).", "r²SCAN+rVV10 vibrations of the gas in the held film, in VASP, 10 runs (133 atoms): 383 to 787 s each on 16 vCPUs (AMD EPYC, Intel Xeon)."]}